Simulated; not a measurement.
{"formula": "YSc2Ga9", "space_group": "P4/mmm", "property": "electric field gradients and quadrupole couplings", "method": {"name": "r²SCAN", "program": "dft", "known_error": "In our tests on 74 crystals, 83 quadrupole couplings of various elements lay typically 10% from the measured ones, and within 25% four times in five, though small ones can be far off."}, "notes": ["The gradients are for atoms at rest. Vzz is the tensor's principal value of largest size. A coupling is the size of eQVzz/h, for the isotope's tabulated quadrupole moment Q (Stone, IAEA, INDC(NDS)-0833, 2021). A site's number counts its element's sites in the structure's order."], "caution": "Some of these results are doubtful; see the notes after them.", "structure": {"cell": {"a": 4.135, "c": 12.381}, "sites": [["Y", "1a", 0, 0, 0], ["Sc", "2g", 0, 0, 0.3383], ["Ga", "1c", 0.5, 0.5, 0], ["Ga", "2e", 0, 0.5, 0.5], ["Ga", "2h", 0.5, 0.5, 0.3356], ["Ga", "4i", 0, 0.5, 0.1753]], "relaxed_in": "r²SCAN", "starting_structure": "a calculated one from the Alexandria database"}, "values": {"sites": {"Y": {"Vzz_1e21_V_per_m2": 1.94, "asymmetry": 0.0}, "Sc": {"Vzz_1e21_V_per_m2": -0.48, "asymmetry": 0.0, "isotope": "45Sc", "quadrupole_coupling_size_MHz": 2.54, "highest_NQR_line_MHz": 0.543}, "Ga1": {"Vzz_1e21_V_per_m2": 7.9, "asymmetry": 0.0, "Vzz_axis": "along c", "isotope": "69Ga", "quadrupole_coupling_size_MHz": 32.7, "highest_NQR_line_MHz": 16.3}, "Ga2": {"Vzz_1e21_V_per_m2": 7.18, "asymmetry": 0.08, "Vzz_axis": "at right angles to c", "isotope": "69Ga", "quadrupole_coupling_size_MHz": 29.7, "highest_NQR_line_MHz": 14.9}, "Ga3": {"Vzz_1e21_V_per_m2": 6.3, "asymmetry": 0.0, "Vzz_axis": "along c", "isotope": "69Ga", "quadrupole_coupling_size_MHz": 26.1, "highest_NQR_line_MHz": 13.0}, "Ga4": {"Vzz_1e21_V_per_m2": 6.76, "asymmetry": 0.05, "Vzz_axis": "at right angles to c", "isotope": "69Ga", "quadrupole_coupling_size_MHz": 28.0, "highest_NQR_line_MHz": 14.0}}}, "ground_state": {"method": "r²SCAN", "program": "dft", "energy_above_hull_meV_per_atom": 21, "magnetic_order": "none"}, "notes_on_the_results": {"notes": ["By Löwdin's projections, Ga1's p orbital along the axis of Vzz holds 0.55 electrons, and the two across it 0.72 each on average; Ga2's p orbital along the axis of Vzz holds 0.59 electrons, and the two across it 0.77 each on average; Ga4's p orbital along the axis of Vzz holds 0.58 electrons, and the two across it 0.74 each on average. These counts move charge from anions to cations, so they compare only between sites with like neighbours, and to about 0.03 electron. In our tests an imbalance of under 0.2 electron followed the gradient poorly.", "At Y and Sc, a coarser mesh of k-points may change the gradient by up to a quarter, or by 0.04 × 10²¹ V/m² where it is small."]}, "run_times": {"this_property": ["r²SCAN single point with electric field gradients (12 atoms, 968 k-points): 13 s on 16 vCPUs (AMD EPYC).", "r²SCAN single point with electric field gradients (12 atoms, 432 k-points): 21 s on 4 vCPUs (AMD EPYC).", "r²SCAN single point (12 atoms, 432 k-points): 35 s on 4 vCPUs (AMD EPYC).", "Together these used 7.2 vCPU-minutes."]}}